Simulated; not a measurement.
{"formula": "CaMn3Br8", "space_group": "R-3m", "property": "electric field gradients and quadrupole couplings", "method": {"name": "r²SCAN+U+rVV10 (U = 1.7 eV on Mn)", "program": "dft", "known_error": "In our tests on 74 crystals, none a known magnet or with a U, 83 quadrupole couplings lay typically 10% from the measured ones, but small ones can be far off, and in four salts with nearly degenerate d orbitals Fe's Mössbauer splittings were mostly 1.6 to 3 times too large."}, "notes": ["The gradients are for atoms at rest. Vzz is the tensor's principal value of largest size. A coupling is the size of eQVzz/h, for the isotope's tabulated quadrupole moment Q (Stone, IAEA, INDC(NDS)-0833, 2021). A site's number counts its element's sites in the structure's order.", "The gradients are those of the magnetic state, whose order, uneven filling of the orbitals or slight distortion can give a site a gradient or an asymmetry that the structure's symmetry forbids. Where it makes a site's atoms differ, the largest is given. An NQR line leaves out the hyperfine field of that order, which would split it.", "The remaining notes are on the crystal's structure and ground state.", "In our tests on five chlorides and bromides, the gap in r²SCAN with a U was up to 1.5 eV too narrow.", "r²SCAN+U+rVV10 can choose the wrong magnetic order, or give one to a crystal that really has none."], "caution": "Some of these results are doubtful; see the notes after them.", "structure": {"cell": {"a": 7.894, "c": 18.83}, "sites": [["Ca", "3a", 0, 0, 0], ["Mn", "9e", 0.5, 0, 0], ["Br", "6c", 0, 0, 0.2534], ["Br", "18h", 0.1584, 0.8416, 0.5849]], "relaxed_in": "r²SCAN+U+rVV10 (U = 1.7 eV on Mn)", "starting_structure": "a guess, made by putting other elements into another crystal's structure, and relaxing or resizing it with learned potentials"}, "values": {"sites": {"Ca": {"Vzz_1e21_V_per_m2": 0.61, "asymmetry": 0.0, "isotope": "43Ca", "quadrupole_coupling_size_MHz": 0.605, "highest_NQR_line_MHz": 0.13}, "Mn": {"Vzz_1e21_V_per_m2": 0.79, "asymmetry": 0.85, "isotope": "55Mn", "quadrupole_coupling_size_MHz": 6.29, "highest_NQR_line_MHz": 1.71}, "Br1": {"Vzz_1e21_V_per_m2": -5.46, "asymmetry": 0.0, "Vzz_axis": "along c", "isotope": "79Br", "quadrupole_coupling_size_MHz": 40.8, "highest_NQR_line_MHz": 20.4}, "Br2": {"Vzz_1e21_V_per_m2": -7.79, "asymmetry": 0.77, "Vzz_axis": "towards a neighbouring Ca", "isotope": "79Br", "quadrupole_coupling_size_MHz": 58.1, "highest_NQR_line_MHz": 31.8}}}, "ground_state": {"method": "r²SCAN+U+rVV10", "program": "dft", "energy_above_hull_meV_per_atom": 12, "magnetic_order": "antiferromagnetic"}, "notes_on_the_results": {"notes": ["By Löwdin's projections, Br1's p orbital along the axis of Vzz holds 1.89 electrons, and the two across it 1.85 each on average; Br2's p orbital along the axis of Vzz holds 1.86 electrons, and the two across it 1.84 each on average. These counts move charge from anions to cations, so they compare only between sites with like neighbours, and to about 0.03 electron. In our tests an imbalance of under 0.2 electron followed the gradient poorly.", "Where the asymmetry is near 1, Vzz's sign and axis say little.", "The remaining notes are on the crystal's structure and ground state.", "The crystal's relaxation began in space group C2/m with 12 atoms in the primitive cell, and ended within 0.03 Å of the higher symmetry of space group R-3m."]}, "run_times": {"this_property": ["r²SCAN+U+rVV10 single point with electric field gradients (24 atoms, 64 k-points, spin-polarised): 50 s on 16 vCPUs (Intel Xeon).", "r²SCAN+U+rVV10 single point (24 atoms, 64 k-points, spin-polarised): 76 s on 16 vCPUs (AMD EPYC).", "Together these used 34 vCPU-minutes."]}}